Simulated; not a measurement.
{"formula": "TiSn2O6", "space_group": "P4_2/mnm", "property": "band gap", "method": {"name": "HSE06, without phonons or spin–orbit coupling, but for the values that name the coupling", "program": "dft", "known_error": "In our tests on 25 oxides of early transition metals to which it gave 2 to 4 eV, HSE06 missed the measured gap, mostly an edge of absorption, by 0.4 eV on average, and was usually too wide."}, "notes": ["The change that spin–orbit coupling makes to the gap is from HSE06 made self-consistent with it."], "values": {"band_gap_eV": 3.54, "gap_type": "direct", "valence_top_at": "Γ", "conduction_bottom_at": "Γ", "least_direct_gap_eV": 3.54, "band_gap_with_spin_orbit_eV": 3.54, "least_direct_gap_with_spin_orbit_eV": 3.54}, "structure": {"cell": {"a": 4.704, "c": 9.383}, "sites": [["Ti", "2a", 0, 0, 0], ["Sn", "4e", 0, 0, 0.3338], ["O", "4f", 0.2971, 0.2971, 0], ["O", "8j", 0.3089, 0.3089, 0.3396]], "relaxed_in": "r²SCAN", "starting_structure": "a calculated one from the Open Quantum Materials Database"}, "ground_state": {"method": "r²SCAN", "program": "dft", "energy_above_hull_meV_per_atom": 33, "band_gap_eV": 2.23, "band_gap_with_spin_orbit_eV": 2.23, "magnetic_order": "none"}, "run_times": {"this_property": ["HSE06 single point with band energies (18 atoms, 75 k-points, bands at 2 k-points): 59 s on 16 vCPUs (AMD EPYC).", "HSE06 single point (18 atoms, 18 k-points): 15 s on 16 vCPUs (AMD EPYC).", "HSE06+SOC single point (18 atoms, 18 k-points): 94 s on 16 vCPUs (AMD EPYC).", "Together these used 45 vCPU-minutes."]}}